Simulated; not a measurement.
{"formula": "Fe2AlCl8", "space_group": "C2/m", "property": "effective masses", "method": {"name": "r²SCAN+U+rVV10 without spin–orbit coupling or phonons, as the bare bands' conductivity masses, averaged over each edge's carriers at 300 K", "program": "The DFT code and BoltzTraP2 26.3.1", "known_error": "Our tests don't cover masses that fail their checks, or that are from a gap under 0.1 eV."}, "notes": ["Values are capped at 50 mₑ. A heavier mass is only rough, and the interpolation's noise can make it far too light.", "These masses can depend strongly on the U, and with the same U two codes differed by a quarter in one of our tests. Real carriers in such a crystal may hop as small polarons, which are left out.", "The remaining notes are on the crystal's structure and ground state.", "In our tests on five chlorides and bromides, the gap in r²SCAN with a U was up to 1.5 eV too narrow.", "r²SCAN+U+rVV10 can choose the wrong magnetic order, or give one to a crystal that really has none."], "caution": "Some of these results are doubtful; see the notes after them.", "values": {"electron_mass_mₑ": null, "hole_mass_mₑ": null}, "structure": {"cell": {"a": 13.082, "b": 7.032, "c": 5.957, "beta": 89.78}, "sites": [["Fe", "4i", 0.1642, 0, 0.4129], ["Al", "2a", 0, 0, 0], ["Cl", "4i", 0.1563, 0, 0.795], ["Cl", "4i", 0.324, 0, 0.3196], ["Cl", "8j", 0.0689, 0.2311, 0.231]], "relaxed_in": "r²SCAN+U+rVV10 (U = 2.5 eV on Fe)", "starting_structure": "a calculated one from the Alexandria database"}, "ground_state": {"method": "r²SCAN+U+rVV10", "program": "dft", "energy_above_hull_meV_per_atom": 133, "magnetic_order": "antiferromagnetic", "kind_of_order_is_decided_in_this_method": false}, "notes_on_the_results": {"notes": ["Carrier masses, by BoltzTraP2 on the DFT code's bands in r²SCAN+U+rVV10 without spin–orbit coupling, whose gap is 0.07 eV. They are averaged over the carriers in all of a band edge's valleys at 300 K, with one relaxation time, and over magnetic domains. The figures in these notes are only a guide, and aren't given as values.", "Electrons: 10.9 mₑ at 19° from [101], 69 along b and 290 at 22° from [10−1], with a harmonic mean of 27.3. Their density-of-states mass, with all bands and valleys, is 14.2 mₑ. At the edge's own wavevector, the next band of its spin lies 1.68 eV higher. Among the states within 0.1 eV of the edge, that vertical distance falls to about 1.63 eV.", "Holes: 2.60 mₑ at 25° from c, 15.1 along [10−1] and 27.5 along b, with a harmonic mean of 6.15. Their density-of-states mass, with all bands and valleys, is 5.91 mₑ. At the edge's own wavevector, the next band of its spin lies 1.38 eV lower. Among the states within 0.1 eV of the edge, that vertical distance falls to about 1.19 eV.", "The magnetic cell is twice as large as the crystal's primitive cell. That folds the bands, so the next band can be the same one, brought from another wavevector.", "With a gap under 0.1 eV the masses are unsure, since a slight error in the levels could close it, or change a light mass greatly.", "The remaining notes are on the crystal's structure and ground state.", "The crystal's relaxation moved far from the starting structure.", "The magnetic order is undecided, since the lowest states are too close to rank with confidence."]}, "run_times": {"this_property": ["r²SCAN+U+rVV10 single point with band energies, 5 runs (22 atoms, 168 k-points, spin-polarised): from 90 s (bands at 183 k-points) to 4.0 min (bands at 320 k-points) on 16 vCPUs (Intel Xeon), summing to 12 min.", "BoltzTraP2, band interpolation and Boltzmann transport (22 atoms, 4 bands, 492 irreducible k-points): 3 s on 4 vCPUs (Intel Xeon).", "Together these used 3.2 vCPU-hours."]}}